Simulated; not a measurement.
{"material": "amorphous Y₂O₃", "defect": "Sr in place of Y", "method": "These results are calculated by density functional theory, in the hybrid HSE06 unless a key names another functional. The film is modelled by 6 periodic cells, with no surface, which were chosen from 12 for a low energy and a wide gap. First the learned potential PET-MAD-S 1.6 quenched them from the melt at about 600 K/ps, with springs to keep hot anions from pairing. r²SCAN then aged each by keeping whichever of over 100 local disturbances lowered it, and r²SCAN+rVV10 relaxed it to zero stress. Plain r²SCAN then relaxed its atoms once more. Each site is a random Y atom of a cell. The film only relaxes about the defect, and isn't melted or annealed with it, so an impurity that was there during growth may be bonded otherwise. Our plane-wave PAW DFT code relaxed each charge at fixed volume and spin, first in r²SCAN (500 eV) from distorted starts and from the neighbouring charges' structures, and then in HSE06 (450 eV) from the best of those, at the k-point (¼, ¼, ¼), with Γ too for the band edges. Spin–orbit coupling and zero-point motion are left out. Charged cells have Kumagai and Oba's correction, and vertical levels that of Gake et al., both in our own code, with the film's dielectric constants from perturbation theory in r²SCAN, at Γ in one to three of its cells.", "known_error": "In our tests, mostly on vacancies, H and main-group guests in oxides and nitrides, a site's thermodynamic level in HSE06 moved by 0.05 eV in VASP at the same structures (root mean square), by 0.2 in a cell four times as large, and by 0.2 with 60% more starts, which moved a mean of six sites by 0.1. Most hardly moved, and a few by 1 eV or more. Those starts moved HSE06's vertical levels by 0.4 eV, and formation energies in both HSE06 and r²SCAN by 0.2, apart from two sites in Si₃N₄. Where we compared them, HSE06's gaps of such cells lay from about 1.5 eV under measured ones (SiO₂ and AlN) to about 1 over (Nb₂O₅), so whether a level near an edge is in a real film's gap isn't settled.", "check_against_measurements": "In HSE06, eleven vertical levels in amorphous oxides were 0.9 eV from measured absorption, photoemission and detrapping energies (root mean square), which misses our bar of 0.6, though an absorption also has the attraction that these leave out. The error in a change was 1.2 eV, against 2.1 for predicting none. HSE06's thermodynamic levels in two silicate glasses failed against redox potentials in melts: under 80% of pairs were in order, and changes were worse than predicting none. A melt compensates each charge and these cells don't, and the errors follow the defect's charge, by about 1 eV for each unit.", "definitions": "A level is the Fermi level at which two relaxed charges are equal in energy, whatever barrier lies between them. A vertical level keeps the atoms of its first charge, and has no attraction between electron and hole. Each method's edges are its own highest filled and lowest empty levels of the same cell with nothing added. They can be tail states, and they and the film's own traps can lie on the miscoordinated atoms that a fast quench leaves. U is the level at which a charge gains an electron less that at which it loses one. It is given only at sites where every carrier is on or beside the defect, and the spin on the Sr changes in both steps with no bond between anions made or broken, so its mean needn't be the difference of the mean levels. A carrier counts as spread if under about half of it lies in a sphere of 15 atoms' volume. So small a cell can't hold a shallow, hydrogen-like state. A state with no unpaired electron is spin-restricted. Each method has its own state of each charge, which is the lowest that it found, except that one with a spread carrier has to be 0.7 eV lower to count, and one with a carrier trapped elsewhere 0.5 eV. Charges that weren't tried can be lower, as the film itself can trap further carriers. A bond is any contact within 0.45 Å of the covalent radii's sum that no third atom bridges at over 80°. Formation energies have the Fermi level at the method's own valence edge, and exchange atoms with fcc Sr and hcp Y. They leave out what the glass itself gained, where undoing the defect shows a gain. If the Sr held all the change, its formal valence would be the charge plus 3. An atom's spin or share is that in its Voronoi cell.", "charges_tried": ["0", "−1"], "site": "4 of 6", "place_angstrom": [3.85, 8.34, 5.41], "bonds_of_the_Y_that_was_there_in_r2scan": "O at 2.16, O at 2.19, O at 2.26, O at 2.31, O at 2.40, O at 2.80 Å", "the_host_cells_atoms_by_number_of_bonds_in_r2scan": {"O": {"3": 7, "4": 48, "5": 8}, "Y": {"5": 6, "6": 29, "7": 7}}, "structure_before_relaxing_made_from_the_r2scan_host": {"lattice_angstrom": [[11.594, -0.158, -0.03], [-0.158, 11.712, -0.091], [-0.03, -0.091, 11.628]], "positions_angstrom": {"O1": [4.39, 6.68, 3.9], "O2": [10.88, 5.79, 2.07], "O3": [1.93, 5.05, 7.48], "O4": [9.68, 0.1, 11.37], "O5": [0.72, 8.98, 9.62], "O6": [5.37, 1.79, 9.56], "O7": [0.29, 10.9, 3.52], "O8": [0.18, 8.76, 1.19], "O9": [7.73, 2.77, 11.01], "O10": [10.01, 2.57, 5.03], "O11": [1.14, 5.57, 4.32], "O12": [6.66, 1.87, 1.87], "O13": [0.48, 2.6, 2.66], "O14": [7.68, 0.02, 6.76], "O15": [8.54, 6.79, 9.41], "O16": [3.58, 3.66, 2.06], "O17": [2.38, 5.71, 10.26], "O18": [1.54, 11.53, 9.18], "O19": [6.56, 8.72, 9.88], "O20": [8.72, 8.84, 0.97], "O21": [1.76, 1.7, 5.58], "O22": [1.97, 10.77, 6.44], "O23": [4.76, 10.24, 6.23], "O24": [10.82, 11.15, 5.95], "O25": [6.28, 10.77, 0.53], "O26": [9.21, 3.2, 2.23], "O27": [9.63, 9.56, 9.36], "O28": [0.84, 0.33, 0.73], "O29": [6.23, 0.5, 4.26], "O30": [7.48, 0.05, 9.66], "O31": [5.68, 4.64, 11.5], "O32": [7.42, 6.74, 3.65], "O33": [5.56, 7.8, 0.81], "O34": [5.82, 6.02, 9.13], "O35": [4.19, 10.88, 9.27], "O36": [10.77, 8.25, 3.87], "O37": [3.43, 8.11, 9.63], "O38": [5.31, 9.52, 3.33], "O39": [3.22, 0.29, 3.03], "O40": [2.27, 8.83, 3.68], "O41": [8.28, 9.53, 3.79], "O42": [7.39, 3.72, 4.83], "O43": [11.19, 6.35, 10.61], "O44": [7.76, 6.03, 6.47], "O45": [10.81, 8.04, 6.69], "O46": [4.17, 4.03, 8.59], "O47": [10.67, 3.0, 10.52], "O48": [2.32, 2.97, 11.19], "O49": [10.62, 0.36, 8.65], "O50": [9.75, 0.49, 2.88], "O51": [7.94, 8.93, 6.53], "O52": [10.19, 5.5, 5.2], "O53": [8.29, 3.45, 8.44], "O54": [8.42, 5.64, 0.22], "O55": [2.51, 6.45, 1.53], "O56": [10.79, 5.18, 8.13], "O57": [5.07, 7.06, 6.66], "O58": [4.27, 4.22, 5.29], "O59": [1.73, 2.42, 8.47], "O60": [4.15, 0.89, 0.37], "O61": [2.11, 7.94, 6.68], "O62": [3.02, 9.3, 0.65], "O63": [4.23, 1.31, 7.05], "Y64": [3.68, 6.21, 8.37], "Y65": [5.33, 0.02, 2.38], "Y66": [9.11, 1.6, 9.6], "Y67": [3.55, 0.23, 5.35], "Y68": [3.92, 8.02, 2.21], "Y69": [0.77, 7.26, 2.89], "Y70": [1.0, 4.16, 9.49], "Y71": [9.22, 10.59, 7.34], "Y72": [4.72, 9.48, 10.86], "Y73": [3.13, 3.23, 6.86], "Y74": [3.54, 4.79, 0.21], "Y75": [6.14, 3.82, 9.36], "Y76": [6.92, 7.51, 7.88], "Y77": [7.03, 8.42, 2.4], "Y78": [6.1, 5.54, 5.08], "Y79": [0.47, 6.19, 6.41], "Y80": [2.49, 9.68, 8.36], "Y81": [11.37, 10.82, 10.29], "Y82": [10.52, 1.73, 1.11], "Y83": [9.99, 10.01, 2.58], "Y84": [6.73, 6.69, 10.93], "Y85": [9.45, 4.77, 9.9], "Y86": [1.67, 7.62, 11.09], "Y87": [0.85, 0.73, 7.45], "Y88": [3.23, 1.34, 9.87], "Y89": [10.04, 7.06, 0.66], "Y90": [11.47, 1.03, 4.34], "Y91": [8.06, 10.09, 10.83], "Y92": [10.78, 4.19, 3.5], "Y93": [8.01, 1.88, 3.8], "Y94": [0.48, 9.55, 5.36], "Y95": [1.67, 10.49, 1.93], "Y96": [2.44, 1.93, 1.51], "Y97": [6.29, 1.05, 11.37], "Y98": [8.94, 4.13, 6.38], "Y99": [6.71, 10.37, 5.14], "Y100": [7.39, 3.91, 1.21], "Y101": [3.11, 4.91, 3.69], "Y102": [10.52, 7.62, 8.84], "Y103": [9.03, 7.47, 5.1], "Y104": [5.82, 0.15, 8.03], "Sr105": [3.85, 8.34, 5.41]}}, "gap_in_hse06_ev": 5.15, "gap_in_r2scan_ev": 4.18, "levels": [{"charges": "0/−1", "above_valence_edge_in_hse06_ev": 0.76, "below_conduction_edge_in_hse06_ev": 4.39, "above_valence_edge_in_r2scan_ev": 0.09, "notes_on_hse06": ["Here the spin changes on the atoms beside the Sr, and hardly on the Sr itself."]}], "vertical_levels": [{"from_charge": "0", "to_charge": "−1", "above_valence_edge_in_hse06_ev": 2.44, "below_conduction_edge_in_hse06_ev": 2.71}], "states_in_hse06": [{"charge": "0", "unpaired_electrons": 1, "carriers": "on or beside the defect", "lowest_of_the_charges_tried_at_fermi_levels": "below 0.76 eV", "formation_energy_in_r2scan_ev": 4.21, "bonds_of_the_added_Sr": "O at 2.33, O at 2.42, O at 2.51, O at 2.53, O at 2.56, O at 2.83 Å", "atoms_with_most_spin": [{"atom": "O61", "spin": 0.58, "from_the_added_atom_angstrom": 2.6, "bonds": "Y at 2.31, Y at 2.46, Sr at 2.56, Y at 2.56 Å"}, {"atom": "O45", "spin": 0.4, "from_the_added_atom_angstrom": 4.6, "bonds": "Y at 2.23, Y at 2.32, Y at 2.35, Y at 2.69 Å"}], "other_minima": [{"uncorrected_energy_over_this_in_hse06_ev": -0.22, "unpaired_electrons": 1, "carriers": "some trapped elsewhere in the film"}, {"uncorrected_energy_over_this_in_hse06_ev": 0.09, "unpaired_electrons": 1}], "unpaired_electrons_tried_in_either_method": [1], "starts": {"HSE06": 4, "r²SCAN": 10}, "largest_force_ev_per_angstrom": 0.029, "relaxed_positions_of_atoms_that_moved_over_0.15_angstrom": {"O1": [4.44, 6.58, 3.79], "O23": [4.88, 10.44, 6.26], "O45": [11.0, 8.02, 6.73], "O61": [1.68, 8.0, 6.72]}}, {"charge": "−1", "unpaired_electrons": 0, "lowest_of_the_charges_tried_at_fermi_levels": "above 0.76 eV", "formation_energy_in_r2scan_ev": 4.3, "correction_included_in_hse06_ev": 0.1, "bonds_of_the_added_Sr": "O at 2.33, O at 2.42, O at 2.44, O at 2.51, O at 2.55, O at 2.87 Å", "unpaired_electrons_tried_in_either_method": [0], "starts": {"HSE06": 2, "r²SCAN": 9}, "largest_force_ev_per_angstrom": 0.024, "relaxed_positions_of_atoms_that_moved_over_0.15_angstrom": {"O1": [4.49, 6.57, 3.74], "O23": [4.85, 10.45, 6.24], "O45": [10.66, 8.14, 6.72], "O57": [5.1, 6.93, 6.72], "O61": [1.86, 7.99, 6.75]}}]}